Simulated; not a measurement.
{"formula": "Cs6H2BrF3", "space_group": "C2/m", "property": "orbital make-up of the electronic states", "method": {"name": "r²SCAN+rVV10, with Löwdin's projections of the states", "program": "our DFT code", "known_error": "In our tests on 61 crystals, our DFT code and VASP agreed within 0.05 eV on a centre and 1 point on a share nine times in ten, but another choice of orbitals often changes a share by 10 to 60% of itself, and typically moves a centre by 0.1 eV, or by 0.3 for an early metal's d and 0.7 for a metal's p."}, "notes": ["Our DFT code projects the states on free atoms' orbitals, made orthogonal by Löwdin's method, and our own script averages over energy, so counts and shares are approximate.", "A shell's centre is the mean energy of the middle 80% of its filled states, over all its element's atoms, and its marks are the means around their 10% and 90% points. Its count includes its share of the bonds, so a formally empty shell has one too.", "What a shell has below the lowest energy that is counted, as in the 2s bands of N, O and F, is left out, so its count can be short.", "Energies are from the valence-band top, and states are counted down to −12 eV, or −17 for Cs 5p. A shell may have gaps between its marks, so its centre is a mean and needn't be a level. Weight in a distant band can pull a mark far out, and the centre too.", "The shares of the highest filled and the lowest empty state are means over any states that are degenerate with them. Those within 0.3 eV can differ, since a flatter band nearby can outweigh that state.", "The empty d shell of Cs isn't projected on, so the other atoms' shares take in part of that weight.", "These states are calculated without spin–orbit coupling, which would split Br 4p and Cs 5p.", "The remaining notes are on the crystal's structure and ground state.", "The gap in r²SCAN+rVV10 is typically 20 to 30% too narrow, by our tests."], "caution": "Some of these results are doubtful; see the notes after them.", "values": {"filled_shells": {"Cs 5p": {"electrons_per_atom": 5.9, "centre_eV": -8.03, "lower_mark_eV": -8.5, "upper_mark_eV": -7.6}, "H 1s": {"electrons_per_atom": 1.6, "centre_eV": -0.09, "lower_mark_eV": -0.3, "upper_mark_eV": 0.0}, "Br 4p": {"electrons_per_atom": 5.8, "centre_eV": -2.13, "lower_mark_eV": -3.0, "upper_mark_eV": -2.0}, "F 2p": {"electrons_per_atom": 5.9, "centre_eV": -3.04, "lower_mark_eV": -3.4, "upper_mark_eV": -2.9}}, "shares_within_0.3_eV_of_the_valence_band_top_percent": {"H 1s": 79, "F 2p": 1, "the rest": 20}, "shares_within_0.3_eV_of_the_conduction_band_bottom_percent": {"F 2p": 1, "the rest": 99}, "shares_of_the_highest_filled_state_percent": {"H 1s": 88, "F 2p": 1, "the rest": 11}, "shares_of_the_lowest_empty_state_percent": {"the rest": 100}}, "structure": {"cell": {"a": 19.545, "b": 4.41, "c": 9.041, "beta": 104.67}, "sites": [["Cs", "4i", 0.1634, 0, 0.5893], ["Cs", "4i", 0.1805, 0, 0.0806], ["Cs", "4i", 0.4939, 0, 0.2858], ["H", "4i", 0.3305, 0, 0.6635], ["Br", "2a", 0, 0, 0], ["F", "2c", 0, 0, 0.5], ["F", "4i", 0.335, 0, 0.1736]], "relaxed_in": "r²SCAN+rVV10", "starting_structure": "a calculated one from the Alexandria database"}, "ground_state": {"method": "r²SCAN+rVV10", "program": "our DFT code", "energy_above_hull_meV_per_atom": 45, "magnetic_order": "none"}, "notes_on_the_results": {"notes": ["The highest energy at which Cs 5p holds most of the states is −7.51 eV, and the next band begins 4.10 eV above that.", "The rest of the states lies in shells that aren't named, such as most elements' outer s, or in no orbital, as between the atoms. At the conduction-band bottom it is so large that the named shells are a poor description. Most metals' empty p shells aren't projected on, so their neighbours' counts and shares take in part of that weight."]}, "run_times": {"this_property": ["Our DFT code, r²SCAN+rVV10 single point with density of states (12 atoms, 108 k-points, 1,183-point k-mesh for the density of states): 62 s on 16 vCPUs (Intel Xeon)."]}}